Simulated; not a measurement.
{"formula": "NiRuF5", "space_group": "C2/c", "property": "surface energy and band edges", "of": {"face": "(1 1 -1)", "termination": "Ni, with 2 F at 0.11 Å beneath it as cut"}, "method": {"name": "r²SCAN+U (U = 2.4 eV on Ni) on a slab", "program": "dft"}, "notes": ["The cut breaks 5.0 Ni–F (1.93 Å) bonds per nm², for the two new faces together.", "With a U, the d or f electrons at a face may have several states, and no other was sought.", "The slab is bare and stoichiometric. A learned potential (PET-OMat) chose its cut and starting positions, from which r²SCAN+U relaxed it, with its middle held.", "The remaining notes are on the crystal's structure and ground state.", "r²SCAN+U can choose the wrong magnetic order, or give one to a crystal that really has none."], "caution": "Some of these results are doubtful; see the notes after them.", "values": {"surface_energy_J_per_m2": null, "ionisation_energy_eV": null, "electron_affinity_eV": null}, "structure": {"cell": {"a": 7.83, "b": 6.932, "c": 7.922, "beta": 116.93}, "sites": [["Ni", "4e", 0, 0.0954, 0.25], ["Ru", "4c", 0.25, 0.25, 0], ["F", "4e", 0, 0.7916, 0.25], ["F", "8f", 0.1097, 0.2862, 0.15], ["F", "8f", 0.2105, 0.0317, 0.4992]], "relaxed_in": "r²SCAN+U (U = 2.4 eV on Ni)", "starting_structure": "a calculated one from the Alexandria database", "slab": {"atoms": 84, "thickness_A": 14.5, "surface_cell": {"a": 8.24, "b": 10.46, "gamma": 67.3}}}, "ground_state": {"method": "r²SCAN+U", "program": "dft", "energy_above_hull_meV_per_atom": 172, "magnetic_order": "antiferromagnetic", "kind_of_order_is_decided_in_this_method": false}, "notes_on_the_results": {"notes": ["The slab, or the cell that it's set against, may not have kept the crystal's state of spins and orbitals. So its figures are unreliable, and none is given as a value.", "The remaining notes are on the crystal's structure and ground state.", "The magnetic order is undecided, since the lowest states are too close to rank with confidence.", "The crystal has moments on Ru, which has no U, and in our tests on such compounds the gap in r²SCAN+U was typically a third of HSE06's.", "The ground state leaves out spin–orbit coupling, which is strong on Ru, and can change or remove the moments, and with them the order and any gap."], "on_the_method": {"known_error": "None applies, since it gives no value."}}, "run_times": {"this_property": ["The learned potential PET-OMat, first guess at the structure, which DFT may not use (28 atoms): 7 s on 4 vCPUs (AMD EPYC).", "The learned potential PET-OMat, screening and relaxations of candidate slabs, 5 runs: from 9 s (at most 96 atoms) to 9.8 min (at most 96 atoms, 8 faces) on 16 vCPUs, summing to 25 min.", "r²SCAN+U relaxation in a fixed cell, 7 runs (spin-polarised, cell with vacuum): from 6.6 min (84 atoms, 9 k-points, 10 steps) to 54 min (168 atoms, 9 k-points, 10 steps) on 16 vCPUs (Intel Xeon), summing to 2.2 h.", "r²SCAN+U relaxation in a fixed cell, 2 runs (spin-polarised, cell with vacuum): 36 min (168 atoms, 16 k-points, 10 steps) and 38 min (140 atoms, 20 k-points, 8 steps) on 32 vCPUs (Intel Xeon).", "r²SCAN+U single point, 9 runs (spin-polarised): from 57 s (28 atoms, 84 k-points) to 24 min (84 atoms, 42 k-points, cell with vacuum) on 16 vCPUs (Intel Xeon), summing to 89 min.", "r²SCAN+U single point, 2 runs (spin-polarised, cell with vacuum): 28 min (168 atoms, 36 k-points) and 64 min (140 atoms, 42 k-points) on 32 vCPUs (Intel Xeon).", "r²SCAN+U single point with band energies, 3 runs (spin-polarised): from 14 s (28 atoms, 3×3×3 k-mesh, bands at 1 k-point) to 20 min (168 atoms, 9 k-points, bands at 14 k-points, cell with vacuum) on 16 vCPUs (Intel Xeon), summing to 21 min.", "r²SCAN+U single point with band energies, 2 runs (spin-polarised, cell with vacuum): 40 min (168 atoms, 36 k-points, bands at 14 k-points) and 41 min (140 atoms, 42 k-points, bands at 17 k-points) on 32 vCPUs (Intel Xeon).", "HSE06 single point with band energies (28 atoms, 3×3×3 k-mesh, bands at 2 k-points, spin-polarised): 3.0 min on 16 vCPUs (Intel Xeon).", "Together these used 203 vCPU-hours.", "These runs were for 4 cuts of its faces together."]}}